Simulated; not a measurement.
{"film": "amorphous In₂O₃ (in cells of 150 atoms)", "defect": "one added H", "series": "Added H atoms in amorphous In₂O₃ (in cells of 150 atoms), from site to site", "method": "Plane-wave PAW DFT in our DFT code, at the one k-point (¼, ¼, ¼) and at the film's own fixed lattice. r²SCAN found the structures, with the middle of a smooth cutoff at 330 eV in the searches and then at 540 eV. HSE06, DD-PBE0 and HISS are single points at those structures, at 510 eV. DD-PBE0 has 1/ε∞ = 0.238 of exact exchange, by the film's calculated ε∞, and HISS is a double range-separated hybrid. An even number of electrons was relaxed without spin, and then tested for a lower magnetic state in r²SCAN, but in the hybrids only at saddles with a narrow gap. \"HSE06, relaxed\" is no single point, but has each structure converged again in HSE06. At each charge DFT relaxed starting structures about the site, and for a full shell that stayed there a learned potential proposed more. The lowest form at the site was taken, which needn't be the lowest in the cell. Where hops were searched, it then settled, step by step, into any lower minimum that it reaches with its electrons kept, either over less than 0.2 eV or, if that minimum is no hop away, by a way no higher than its lowest hop. Values are for the settled form unless they say otherwise. H was searched throughout one sphere, of radius 3.5 Å about an O, so its forms lie at different places. At +1 it's a hydroxyl. At −1 it was searched as H⁻ on metal, and separately as a hydroxyl beside two electrons that metals trap within 4.2 Å of the H, and a level takes the lower of those in each method unless it says otherwise. That second search mostly began by drawing two metals together as the O between them made way, or by making room for a lone pair on any Sn, Sb or Ge. It had no learned potential, hops or settling, so how fast its form arises is unknown, and charge 0 wasn't started from it. A hop moves an O or H by over 1.5 Å to another site, or changes what an H is bonded to. It keeps any trapped electrons at every minimum and saddle on its way, and in r²SCAN has a barrier back of at least 0.15 eV. Its barrier is r²SCAN's highest saddle over the start, with no zero-point energy or correction for images. Where it has several, those within 0.1 eV of that one were tested too, and some lower ones, as where its prefactor is large. Its rate adds the waiting time over any of them that lengthens the wait by a quarter or more in some method. An untested one may still be the slowest. A rate is along that one way, and counts no time in any minimum but the start. A hop's end may fall further. A single hop may be undone, so these aren't the activation energies of diffusion. Climbing-image nudged elastic bands (NEBs) ran towards the likeliest neighbouring minima. A saddle was sought at each hump, and any that converged was relaxed down both sides, until saddles, or NEBs with no hump, joined the two ends, or a few rounds had run. The lowest hops found are given, with each sort of end in turn. Rates are from harmonic transition-state theory with quantum modes and no thermal expansion, times Skodje and Truhlar's tunnelling factor for a parabolic barrier. A prefactor is one saddle's rate divided by exp(−barrier/kT), so it includes the zero-point energy, which the barrier leaves out. Every method's rate has r²SCAN's prefactor, in which any other mode within 15 cm⁻¹ of zero counts as 15. The modes are the whole cell's, at the lower cutoff. Structures and charges are r²SCAN's. A metal counts as bonded to O and to H within 2.65 and 2.45 Å for In. A bond to O is broken or made if it passes that by 0.15 Å on both sides. Coordinates are in Å from the O, the vacant site, the H or the middle of two H.", "film's_making": "The film is modelled by 6 cubic and periodic cells of 150 atoms, with no surface and no hydrogen of their own. They're fully oxidised (In at +3), so no cation dopes them, and they have no carriers. A learned potential cooled each from a melt, at 30 K/ps from 1,900 to 700 K, at no pressure. 6 more of this film's cells were dropped for beginning to crystallise. r²SCAN relaxed the cells to zero pressure, though a cube keeps a shear stress, mostly of 1 to 2 GPa, and aged them: it put a vacancy (neutral, and +2) or a proton at each O, or a hydride beside each metal atom, relaxed, undid that and relaxed again, and kept forms that were over 0.04 eV lower with no O–O or metal–metal bond. A wider search can still find lower ones. A sputtered or ALD film isn't made so, and its structure may differ.", "known_errors": "A random sample of defects was repeated, across some tens of amorphous oxides of In or Sn with various other cations. At the same structures, 55 r²SCAN barriers differed in VASP by 0.04 eV (root mean square; 5% of their mean). Against the RPA at the same structures, 227 barriers differed by 14% of their mean in r²SCAN, 8% in HSE06, 7% in DD-PBE0 and 18% in HISS (root mean squares). On average r²SCAN's were 7% lower, and HISS's 7% higher. The following tests are of the same methods in amorphous In–Ga–Zn oxides, and not in this film. At 34 sites r²SCAN's search was repeated with twice the effort and another seed. Of their 50 lowest barriers, 37 stayed within 0.05 eV. The rest moved by a median of 24%, and three several-fold, mostly as the defect began in another form. At the full cutoff and with opposite finite differences, 12 hops' r²SCAN prefactors moved by 0.08 of a decade (root mean square; 20%), but the harmonic approximation itself wasn't tested. Converged again in cells eight times as large, in r²SCAN at the lower cutoff, 61 barriers moved by 0.10 eV (root mean square; 12% of their mean), and most where the defect rearranges the film widely. Nine more had saddles whose filled level lay over r²SCAN's conduction edge or within 0.3 eV of it, and at least four of those ionised. Even with their electrons kept at the defect, the nine fell by 25% on average (17% in HSE06 at those structures), and two by over 75%. ", "lab_check": "Nothing that this method gives for defects in this film has been checked against measurements. Against six measured amorphous oxides with Sn or Mg, HSE06's gaps were on average 31% too narrow, and HISS's and DD-PBE0's 12 and 15% off (root mean squares). What follows is of the same method in oxides of In, Ga and Zn alone. We found no measurement of single hops in a film, or of H⁻'s, so only H⁺'s long-range diffusion was tested. For H⁺ in crystalline In₂O₃, HSE06's diffusivity at 450 °C was 6 times the measured one, within our bar of 30 times, but its activation energy was 44% (0.21 eV) too high, which misses our bar of 25%. In amorphous InGaZnO₄, HSE06's diffusivity (a geometric mean of eight cells) was off from four measured ones by a factor of 12 (from the logarithms' root mean square), within the bar of 30, being about 12 times too low at 100 °C and 19 times too high at 400. Its activation energy was 54% (0.44 eV) over the slope through those four, which misses the bar of 25%, and the other methods' were 46 to 68% over. The search was widened after the first comparison, in which HSE06 had a factor of 14 and 61%. The four are from one study, by way of a later paper's figure, of films rich in H whose ratio we took to be 1:1:1, and don't lie on one line: deuterium's slope up to 200 °C is 0.89 eV, and H's from 300 °C is 1.29. In crystalline ZnO, where we set no bar as measured slopes disagree, HSE06's diffusivity at 300 °C was about 85 times two measured ones, which traps may lower. Models of films' anneals and transistors' drift that were built on like calculations have missed their tests against measurements.", "cell": {"atoms": "In60 O90", "side_Å": 12.55, "film's_density_g/cm³": 7.01}, "site": "cell 6, site 109, an O that was chosen at random, apart from its cell's others", "charges": [{"charge": "+1", "start": {"hydrogen_is": "a hydroxyl", "hydrogen": [{"nearest_O_Å": 0.979, "next_O_Å": 1.8, "between_those_O_Å": 2.77, "nearest_O's_metals": "In at 2.20 Å (5 O), In at 2.21 Å (6 O), In at 2.33 Å (6 O)", "Bader_charge_e": 0.59}]}, "search": "18 relaxations at neighbouring places, 20 NEBs and 24 saddles", "hops": [{"hop": "the proton moves to another O", "saddles_on_the_way": 1, "H_moves_Å": [2.95], "film's_change": {"furthest_move": "O by 0.64 Å", "move_over_0.5_Å": "2 O", "bonds_broken": "2 In–O", "bonds_made": "3 In–O"}, "saddle": {"its_unstable_mode_moves_most": "H", "hydrogen": [{"nearest_O_Å": 1.183, "next_O_Å": 1.3, "between_those_O_Å": 2.42, "nearest_O's_metals": "In at 2.18 Å (6 O), In at 2.22 Å (6 O), In at 2.26 Å (6 O)", "Bader_charge_e": 0.58}], "atoms_within_3.5_Å_of_the_moving_H_xyz": "H 0.00 0.00 0.00; O 0.55 1.04 0.13; O -0.11 -1.22 -0.42; In 1.97 -0.44 -0.72; In -0.93 -0.16 -2.15; O -2.22 0.74 -0.66; O 2.03 -0.89 1.36; O -0.75 -0.39 2.52; In 1.10 0.82 2.31; In -2.10 1.02 1.50; In 0.19 -2.22 1.69; O 1.20 0.23 -2.69; O -0.50 2.44 2.21; In 1.15 3.12 0.44", "imaginary_wavenumber_cm⁻¹": 1110}, "end": {"hydrogen_is": "a hydroxyl", "hydrogen": [{"nearest_O_Å": 0.97, "next_O_Å": 2.11, "between_those_O_Å": 2.95, "nearest_O's_metals": "In at 2.21 Å (6 O), In at 2.27 Å (6 O), In at 2.39 Å (6 O)", "Bader_charge_e": 0.57}]}, "end_over_the_start_eV": {"r²SCAN": 0.21, "HSE06": 0.29, "DD-PBE0": 0.28, "HISS": 0.39, "HSE06, relaxed": 0.29}, "barrier_eV": {"r²SCAN": 1.13, "HSE06": 1.13, "DD-PBE0": 1.13, "HISS": 1.2, "HSE06, relaxed": 1.11}, "barrier's_range_across_methods": {"eV": 0.09, "percent_of_their_mean": 8}, "zero-point_change_eV": -0.12, "rates": {"100 °C": {"prefactor_THz": 350.0, "log10_of_the_rate_per_second": {"r²SCAN": -0.7, "HSE06": -0.7, "DD-PBE0": -0.8, "HISS": -1.7, "HSE06, relaxed": -0.5}, "range_in_decades": 1.2, "H's_rate_over_D's": 5.7}, "250 °C": {"prefactor_THz": 84.0, "log10_of_the_rate_per_second": {"r²SCAN": 3.0, "HSE06": 3.1, "DD-PBE0": 3.0, "HISS": 2.3, "HSE06, relaxed": 3.2}, "range_in_decades": 0.9, "H's_rate_over_D's": 3.2}, "400 °C": {"prefactor_THz": 43.0, "log10_of_the_rate_per_second": {"r²SCAN": 5.2, "HSE06": 5.2, "DD-PBE0": 5.1, "HISS": 4.6, "HSE06, relaxed": 5.3}, "range_in_decades": 0.7, "H's_rate_over_D's": 2.4}}}, {"hop": "the proton moves to another O", "saddles_on_the_way": 4, "H_moves_Å": [4.39], "film's_change": {"furthest_move": "O by 0.53 Å", "move_over_0.5_Å": "1 O", "bonds_broken": "1 In–O", "bonds_made": "1 In–O"}, "saddle": {"its_unstable_mode_moves_most": "H", "hydrogen": [{"nearest_O_Å": 1.14, "next_O_Å": 1.37, "between_those_O_Å": 2.49, "nearest_O's_metals": "In at 2.15 Å (5 O), In at 2.26 Å (6 O), In at 2.26 Å (6 O), In at 2.62 Å (6 O)", "Bader_charge_e": 0.6}], "atoms_within_3.5_Å_of_the_moving_H_xyz": "H 0.00 0.00 0.00; O 0.32 -0.51 0.97; O -0.20 0.84 -1.06; In 0.96 1.98 0.44; O -2.22 -0.96 -0.47; O 2.36 0.83 -0.53; O 1.19 -1.58 -1.72; In 2.27 -1.32 0.14; In -2.22 1.36 -0.70; In -1.58 -1.58 1.53; O -1.01 2.48 0.83; In 1.30 0.46 -2.50; In -0.88 -2.38 -1.57; In 1.19 -0.08 2.89; O -0.75 -3.21 0.48", "imaginary_wavenumber_cm⁻¹": 632}, "end": {"hydrogen_is": "a hydroxyl", "hydrogen": [{"nearest_O_Å": 0.976, "next_O_Å": 2.0, "between_those_O_Å": 2.76, "nearest_O's_metals": "In at 2.15 Å (6 O), In at 2.20 Å (6 O), In at 2.32 Å (6 O)", "Bader_charge_e": 0.58}]}, "end_over_the_start_eV": {"r²SCAN": 0.38, "HSE06": 0.36, "DD-PBE0": 0.36, "HISS": 0.37, "HSE06, relaxed": 0.36}, "barrier_eV": {"r²SCAN": 1.14, "HSE06": 1.14, "DD-PBE0": 1.15, "HISS": 1.23, "HSE06, relaxed": 1.14}, "barrier's_range_across_methods": {"eV": 0.09, "percent_of_their_mean": 7}, "zero-point_change_eV": -0.11, "other_saddles_that_slow_it": [{"over_r²SCAN's_highest_eV": {"r²SCAN": -0.08, "HSE06": -0.16, "DD-PBE0": -0.16, "HISS": -0.28}, "imaginary_wavenumber_cm⁻¹": 59, "zero-point_change_eV": 0.01, "prefactor_THz": {"100 °C": 1.9, "250 °C": 2.0, "400 °C": 2.1}}], "rates": {"100 °C": {"prefactor_THz": 130.0, "log10_of_the_rate_per_second": {"r²SCAN": -2.1, "HSE06": -1.5, "DD-PBE0": -1.5, "HISS": -2.5, "HSE06, relaxed": -1.5}, "range_in_decades": 1.0, "H's_rate_over_D's": 1.4}, "250 °C": {"prefactor_THz": 55.0, "log10_of_the_rate_per_second": {"r²SCAN": 2.0, "HSE06": 2.5, "DD-PBE0": 2.4, "HISS": 1.9, "HSE06, relaxed": 2.5}, "range_in_decades": 0.6, "H's_rate_over_D's": 1.3}, "400 °C": {"prefactor_THz": 34.0, "log10_of_the_rate_per_second": {"r²SCAN": 4.3, "HSE06": 4.7, "DD-PBE0": 4.6, "HISS": 4.3, "HSE06, relaxed": 4.7}, "range_in_decades": 0.4, "H's_rate_over_D's": 1.2}}, "notes": ["Its rates, and H's over D's (in r²SCAN), count the other saddle given too, while the barrier and the prefactor beside them are those of r²SCAN's highest alone. A height over it is from single points at both saddles, as the search left them, with spin tested only at a narrow gap. Relaxed HSE06 takes HSE06's."]}, {"hop": "the proton moves to another O", "saddles_on_the_way": 2, "at_the_highest": "H turns on its O", "H_moves_Å": [3.14], "film's_change": {"furthest_move": "O by 0.54 Å", "move_over_0.5_Å": "1 O", "bonds_broken": "1 In–O", "bonds_made": "3 In–O"}, "saddle": {"its_unstable_mode_moves_most": "H", "hydrogen": [{"nearest_O_Å": 0.963, "next_O_Å": 2.08, "between_those_O_Å": 2.88, "nearest_O's_metals": "In at 2.22 Å (5 O), In at 2.29 Å (6 O)", "Bader_charge_e": 0.5}], "atoms_within_3.5_Å_of_the_moving_H_xyz": "H 0.00 0.00 0.00; O -0.51 0.29 -0.76; O 0.67 -1.76 0.88; O 1.45 1.02 1.13; In 0.72 -1.58 -1.25; In -0.14 -0.06 2.16; In 0.01 2.34 -0.09; O -1.79 1.28 1.79; O 2.52 -0.45 -1.53; O -1.17 -2.76 -1.16; O -1.94 -1.46 2.12; In 3.21 -0.01 0.35; O 1.07 2.50 -1.82; O 0.00 -0.93 -3.21; O -1.94 2.77 -0.62; In -3.32 -0.11 1.08", "imaginary_wavenumber_cm⁻¹": 433}, "end": {"hydrogen_is": "a hydroxyl", "hydrogen": [{"nearest_O_Å": 0.994, "next_O_Å": 1.67, "between_those_O_Å": 2.58, "nearest_O's_metals": "In at 2.16 Å (6 O), In at 2.17 Å (6 O), In at 2.49 Å (6 O)", "Bader_charge_e": 0.58}]}, "end_over_the_start_eV": {"r²SCAN": 0.71, "HSE06": 0.64, "DD-PBE0": 0.65, "HISS": 0.61, "HSE06, relaxed": 0.63}, "barrier_eV": {"r²SCAN": 1.17, "HSE06": 1.19, "DD-PBE0": 1.19, "HISS": 1.27, "HSE06, relaxed": 1.2}, "barrier's_range_across_methods": {"eV": 0.11, "percent_of_their_mean": 9}, "zero-point_change_eV": -0.04, "rates": {"100 °C": {"prefactor_THz": 54.0, "log10_of_the_rate_per_second": {"r²SCAN": -2.0, "HSE06": -2.4, "DD-PBE0": -2.4, "HISS": -3.4, "HSE06, relaxed": -2.5}, "range_in_decades": 1.4, "H's_rate_over_D's": 1.4}, "250 °C": {"prefactor_THz": 51.0, "log10_of_the_rate_per_second": {"r²SCAN": 2.5, "HSE06": 2.2, "DD-PBE0": 2.2, "HISS": 1.5, "HSE06, relaxed": 2.1}, "range_in_decades": 1.0, "H's_rate_over_D's": 1.3}, "400 °C": {"prefactor_THz": 51.0, "log10_of_the_rate_per_second": {"r²SCAN": 5.0, "HSE06": 4.8, "DD-PBE0": 4.8, "HISS": 4.2, "HSE06, relaxed": 4.7}, "range_in_decades": 0.8, "H's_rate_over_D's": 1.3}}}]}, {"charge": "−1", "start": {"hydrogen_is": "H on metal", "hydrogen": [{"nearest_O_Å": 2.464, "its_metals": "In at 1.93 Å (5 O), In at 1.97 Å (5 O)", "Bader_charge_e": -0.47}]}, "search": "22 relaxations at neighbouring places, 12 NEBs and 18 saddles", "ionising": "It can give electrons to the conduction band, as it becomes a hydroxyl. In r²SCAN the lowest such way found has its top 0.80 eV over the start. That is only an upper bound, and has no rate, since the band lies well over its true edge at this k-point. That way is lower than any hop that was found at this charge, so in r²SCAN it would probably ionise first.", "hops": [{"hop": "H moves among the metals", "saddles_on_the_way": 1, "H_moves_Å": [2.74], "film's_change": {"furthest_move": "O by 1.41 Å", "move_over_0.5_Å": "7 O", "bonds_broken": "4 In–O", "bonds_made": "2 In–O"}, "saddle": {"its_unstable_mode_moves_most": "H", "hydrogen": [{"nearest_O_Å": 2.15, "its_metals": "In at 1.72 Å (5 O)", "Bader_charge_e": -0.3}], "atoms_within_3.5_Å_of_the_moving_H_xyz": "H 0.00 0.00 0.00; In -1.11 1.22 -0.47; O -1.37 -1.65 -0.18; O 1.35 -0.85 1.52; O 1.11 1.83 -1.25; In 1.81 1.57 0.76; In -0.56 -1.87 1.82; O 0.00 2.35 1.29; In 0.09 -2.77 -1.23; O 2.06 -1.79 -1.34; In 2.22 0.30 -2.13; O -1.76 -0.30 2.68; O -3.24 0.55 -0.20; O -1.75 1.27 -2.52; O 3.30 0.44 -0.12", "imaginary_wavenumber_cm⁻¹": 187}, "end": {"hydrogen_is": "H on metal", "hydrogen": [{"nearest_O_Å": 2.391, "its_metals": "In at 1.79 Å (5 O), In at 1.88 Å (5 O)", "Bader_charge_e": -0.44}]}, "end_over_the_start_eV": {"r²SCAN": 0.02, "HSE06": 0.03, "DD-PBE0": 0.03, "HISS": 0.07, "HSE06, relaxed": 0.05}, "barrier_eV": {"r²SCAN": 0.94, "HSE06": 0.9, "DD-PBE0": 0.91, "HISS": 0.94, "HSE06, relaxed": 0.91}, "barrier's_range_across_methods": {"eV": 0.04, "percent_of_their_mean": 5}, "zero-point_change_eV": -0.03, "rates": {"100 °C": {"prefactor_THz": 68.0, "log10_of_the_rate_per_second": {"HSE06": 1.6, "DD-PBE0": 1.6, "HISS": 1.1, "HSE06, relaxed": 1.5}, "range_in_decades": 0.6, "H's_rate_over_D's": 1.0}, "250 °C": {"prefactor_THz": 70.0, "log10_of_the_rate_per_second": {"HSE06": 5.2, "DD-PBE0": 5.1, "HISS": 4.7, "HSE06, relaxed": 5.1}, "range_in_decades": 0.4, "H's_rate_over_D's": 1.1}, "400 °C": {"prefactor_THz": 71.0, "log10_of_the_rate_per_second": {"HSE06": 7.1, "DD-PBE0": 7.1, "HISS": 6.8, "HSE06, relaxed": 7.0}, "range_in_decades": 0.3, "H's_rate_over_D's": 1.1}}, "notes": ["At the saddle, in r²SCAN, the highest filled level lies over the conduction edge or within 0.3 eV of it, so in a larger cell the band may take its electrons."]}]}], "note_on_the_runs": "A run of rough relaxations has up to four, with the time of all and the steps of the longest.", "run_times": ["rough r²SCAN relaxations of a search, in our DFT code, 11 runs (151 atoms): 215 to 919 s each on 4 vCPUs (AMD EPYC, Intel Xeon).", "rough r²SCAN bands, with their saddles and descents, in our DFT code, 32 runs (151 atoms): 112 to 6,439 s each on 4 vCPUs (AMD EPYC, Intel Xeon).", "r²SCAN saddle search and single point, in our DFT code, 5 runs (151 atoms): 154 to 601 s each on 8 vCPUs (AMD EPYC, Intel Xeon).", "single points in HSE06, DD-PBE0, HISS, with the search for lower states, in our DFT code, 7 runs (151 atoms): 572 to 1,146 s each on 16 vCPUs (AMD EPYC, Intel Xeon).", "HSE06 saddle search and single point, in our DFT code, 4 runs (151 atoms): 535 to 881 s each on 16 vCPUs (AMD EPYC).", "r²SCAN relaxation and single point, in our DFT code, 4 runs (151 atoms): 311 to 492 s each on 8 vCPUs (Intel Xeon).", "HSE06 relaxation and single point, in our DFT code, 4 runs (151 atoms): 396 to 517 s each on 16 vCPUs (AMD EPYC, Intel Xeon).", "the whole cell's rough r²SCAN force constants, by finite differences, in our DFT code, 8 runs (151 atoms): 153 to 182 s each on one H100.", "single points in HSE06, DD-PBE0, HISS, with the search for lower states, in our DFT code (151 atoms): 2,191 s on 32 vCPUs (Intel Xeon).", "single points in r²SCAN, HSE06, DD-PBE0, HISS, with the search for lower states, in our DFT code, 3 runs (151 atoms): 36 to 61 s each on one H100."]}